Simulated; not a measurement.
{"formula": "CsAgPuCl5", "space_group": "C2/c", "property": "refractive index and optical absorption", "method": {"name": "r²SCAN+rVV10 by independent particles, moved to HSE06's gap, without excitons, local fields, phonons or spin–orbit coupling", "program": "dft", "known_error": "We have no test on magnets, and in our tests on 54 other crystals with direct gaps over 1.2 eV, it missed the refractive index measured below the gap by 3% on average."}, "notes": ["Spin–orbit coupling, which is left out, splits a partly filled f shell, and may change the gap and this spectrum markedly.", "The onsets share the error of HSE06's gap. We have no test on such magnets, and in our tests on four magnetic dioxides of actinides HSE06 missed the measured gap by 0.3 eV on average.", "Coordinates of k are in the reciprocal axes of the conventional cell.", "The remaining notes are on the crystal's structure and ground state.", "A partly filled 5f shell has several states in r²SCAN, and a calculation can end in one that is up to 0.1 eV per atom above the lowest, with another gap and another ranking of the magnetic orders.", "r²SCAN puts the filled 5f levels of plutonium too high and the empty ones too low, so the real gap may be much wider than r²SCAN's, as it was by 1.5 to 2 eV in our tests of three dioxides.", "With spin–orbit coupling a gap in r²SCAN+rVV10 is usually too narrow, so it needn't be nearer the real one than the gap without.", "r²SCAN+rVV10 can choose the wrong magnetic order, or give one to a crystal that really has none."], "caution": "Some of these results are doubtful; see the notes after them.", "structure": {"cell": {"a": 8.596, "b": 12.445, "c": 10.115, "beta": 106.64}, "sites": [["Cs", "4e", 0, 0.354, 0.25], ["Ag", "4e", 0, 0.6751, 0.25], ["Pu", "4a", 0, 0, 0], ["Cl", "4e", 0, 0.0816, 0.25], ["Cl", "8f", 0.1029, 0.1991, 0.5901], ["Cl", "8f", 0.1886, 0.4318, 0.954]], "relaxed_in": "r²SCAN+rVV10", "starting_structure": "a calculated one from the Alexandria database"}, "values": {"refractive_index_at_long_wavelengths": 1.68, "electronic_permittivity": 2.84, "refractive_index_at_589_nm": 1.71, "refractive_index_at_589_nm_by_polarisation": {"at 18° from a": 1.69, "at 35° from c": 1.72, "along b": 1.72}, "birefringence_at_long_wavelengths": 0.03, "birefringence_at_589_nm": 0.031, "abbe_number": 40, "onset_of_direct_absorption_at_1_per_μm_eV": 3.58, "onset_above_band_gap_eV": 0.13, "onset_of_direct_absorption_at_10_per_μm_eV": 6.01, "direct_absorption_at_589_nm_per_μm": 0, "efficiency_of_an_ideal_solar_cell_0.5_μm_thick_by_direct_absorption_percent": 0.7}, "ground_state": {"method": "r²SCAN+rVV10", "program": "dft", "energy_above_hull_meV_per_atom": 64, "magnetic_order": "ferromagnetic", "kind_of_order_is_decided_in_this_method": false}, "notes_on_the_results": {"notes": ["Every transition is moved up by 2.48 eV, which makes the least direct gap 3.50 eV, as in HSE06. The band gap in HSE06 is 3.46 eV, and without phonons nothing is absorbed between the two.", "The transition across r²SCAN+rVV10's least direct gap, at the zone-boundary point k = (0, 1, 0), is forbidden or nearly so: its Kane energy 2|p|²/m is under 0.01 eV. No transition at that point up to 3.0 eV higher has a mean Kane energy of 1 eV.", "Some polarisation reaches 1 per μm at 3.54 eV, and at 3.85 eV all of them do, a spread of 0.31 eV. The first polarisation lies along c and the last perpendicular to the bc plane, 86° apart. In between, the strongest absorption falls back to 0.31 per μm, at 3.74 eV.", "Up to 10 eV, the mean ε₂, smoothed by 0.1 eV, has peaks of 0.26 at 4.3 eV, 1.3 at 6.7 eV and 1.4 at 7.8 eV.", "The shift exceeds the gap that it corrects, so the strength of the absorption near the edge is uncertain. Where that absorption is strong, the index is uncertain too, even at long wavelengths. In a magnet one shift for all transitions is crude, and those within an ion's own shell, which colour many such crystals, are missing. With Pu, spin–orbit coupling could lower the edge by anything from almost nothing to about 1.2 eV, and no value from this spectrum is corrected for that. If p, d or f levels of Pu form a band edge, spin–orbit coupling mixes them, which can brighten a weak or forbidden transition, though not one that parity forbids, and can shrink the spread between polarisations. r²SCAN+rVV10 misplaces the f levels of Pu, so the transitions from or to them are unreliable.", "The remaining notes are on the crystal's structure and ground state.", "The ground state's moments on plutonium are the spins alone, without the orbital moments that spin–orbit coupling brings. The real moments on plutonium, and their order, may be quite different, or they may vanish.", "The magnetic order is undecided, since the lowest states are too close to rank with confidence."]}, "run_times": {"this_property": ["HSE06 single point with band energies (16 atoms, 18 k-points, bands at 4 k-points, spin-polarised): 9.3 min on 16 vCPUs (Intel Xeon).", "HSE06 single point with band energies (16 atoms, 18 k-points, bands at 4 k-points, spin-polarised): 4.7 min on 32 vCPUs (Intel Xeon).", "PBEsol+U single point, 2 runs (16 atoms, 9 k-points, spin-polarised): 28 to 50 s each on 4 vCPUs (Intel Xeon).", "PBEsol+U search for the lowest filling of the orbitals (16 atoms, 9 k-points, spin-polarised, light settings): 2.3 min on 4 vCPUs (Intel Xeon).", "r²SCAN+rVV10 single point with independent-particle optics, 2 runs (16 atoms, 96 k-points, spin-polarised): 3.1 min (1 k-point for the optics, 51 empty bands) and 34 min (114 empty bands, k·p interpolation between the k-points) on 16 vCPUs (Intel Xeon).", "Together these used 15 vCPU-hours."]}}